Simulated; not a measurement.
{"material": "amorphous SiO₂/largely crystalline HfO₂ with an oxide layer of 50% Be and 50% Ce", "family": "dipole layers between amorphous silica and largely crystalline hafnia", "design": {"dopant": "Be", "codopant": "Ce", "share": 50}, "added_cations_1e14_per_cm2": {"Be": 3.63, "Ce": 3.63}, "method": "Learned potentials made this structure. NEP89 quenched the two films, and PET-MAD relaxed them, and then, with every mass set to 25 u, melted the middle of the stack at 5000 K, held it at 3200 K for 4.5 ps, cooled it to 1400 K in 9 ps and then to 100 K, and relaxed it. r²SCAN at 500 eV (PAW, Γ point, dipole correction) then relaxed it for up to 12 steps, towards 0.12 eV/Å. Atoms tagged 0 stayed where the potentials put them, and those tagged 2 moved as one body. The undoped stacks' and crystalline oxides' values were calculated beforehand in the DFT code, with the same PAW files. A threshold shift is the vacuum step of a blank, which is the same stack with a layer of HfO₂, less this stack's.", "check_against_measurements": "This method missed its check: for six elements, differences between mean shifts were 0.32 V off, where 0.25 was allowed and predicting no change gives 0.44. That supports a large change's direction, and not its size. The other quantities are unchecked. No measured shift was compared for Be. No measured shift was compared for Ce.", "limits": "There is no silicon channel, gate metal or fixed charge, and the layer was put at the interface by hand. The potentials have no explicit long-range electrostatics. PET-MAD's energies favour large dipoles more than r²SCAN's do, so it probably exaggerates differences between layers. The slab's free faces can set its gap. The melt's height is fixed by an assumed volume for each oxide, which the added thickness mostly repeats.", "note": "This is one small glass. Its step scatters from glass to glass by 0.6 to 1.2 V, depending on the layer, so only the mean of many is a prediction. A state's shares are as the DFT code divides it among the atoms, and another division would give other shares.", "zero_of_the_shifts": "The blank only adds HfO₂ to HfO₂, which should shift nothing, yet its vacuum step lies 0.26 ± 0.05 V from that of the stack with no layer, for an unknown cause. So the zero of these shifts is unsure by about that much, and those from the blank were mostly more negative than the measured ones.", "threshold_shift_of_all_cells_V": {"mean": -0.338, "standard_error": 0.061, "cells": 125, "mean_from_the_stack_with_no_layer": -0.088}, "r2SCAN": {"vacuum_step_hafnia_less_silica_eV": -0.89, "slab_gap_eV": 1.027, "highest_filled_state_shares": {"O": 0.95, "Si": 0.0, "Hf": 0.05, "Be": 0.0, "Ce": 0.0}, "lowest_empty_state_shares": {"O": 0.04, "Si": 0.0, "Hf": 0.0, "Be": 0.0, "Ce": 0.96}, "threshold_shift_V": -0.117, "largest_force_left_eV_per_angstrom": 0.096, "dopants": {"Be": {"effective_coordination_number": 3.23, "oxygen_bond_angstrom": 1.577, "share_of_its_oxygens_on_Si": 0.2, "share_of_its_oxygens_on_Hf": 0.7}, "Ce": {"effective_coordination_number": 5.37, "oxygen_bond_angstrom": 2.274, "share_of_its_oxygens_on_Si": 0.25, "share_of_its_oxygens_on_Hf": 0.56}}, "Si_O_Si_bridges": 45, "oxygens_on_one_Si": 6, "O_O_bonds": 0}, "structure_from_the_learned_potentials": {"cell_angstrom": [10.5, 10.5, 29.0], "elements": "O Si O Si O O O O O O Si O Si O O O O Si O Si O O O Si O O Si O O O O Si Si Si O O Si O Si O O O O O O O Si Si Si O Si O Si Si O Si O O O O Si O Si Si O O O O O O Si O O Hf O O Hf Hf Hf Hf O Hf O O Hf O Hf Hf Hf Hf O Hf O O O Hf O O Hf Hf O O O O O O O O O O O Hf Hf O O O O O Hf O Hf Hf O Hf Hf O O O Hf O O O O O O O Hf O O O O O O O O Be O O O O O Be Be O Ce Be O O O Ce Ce Ce O O", "tags": "01110011101001001010010001100110000011100011000111010000011110111111101121121222211212222111122112211222212212121121222121121112222112111112121111111111111111111111", "positions_angstrom": [[3.092, 1.121, 7.84], [0.666, 9.333, 10.578], [5.452, 5.853, 9.834], [6.628, 9.064, 11.377], [2.183, 6.984, 6.049], [3.866, 6.94, 8.089], [1.847, 2.14, 9.987], [10.081, 8.519, 9.688], [2.437, 3.885, 12.01], [9.058, 6.115, 8.758], [4.228, 1.536, 13.433], [5.565, 9.463, 7.682], [1.804, 0.98, 8.805], [10.172, 6.262, 10.967], [3.583, 2.873, 6.026], [0.832, 9.074, 6.687], [9.377, 1.632, 10.187], [8.568, 6.41, 7.248], [1.746, 10.113, 9.67], [7.041, 9.083, 8.243], [3.903, 4.361, 8.323], [10.424, 1.27, 19.485], [1.005, 6.893, 8.36], [4.42, 4.039, 6.809], [9.868, 6.897, 6.358], [5.531, 7.863, 11.591], [6.682, 1.517, 11.766], [9.535, 0.22, 5.679], [8.294, 2.97, 8.308], [3.051, 1.404, 12.284], [5.628, 2.149, 12.805], [8.001, 0.454, 6.212], [0.483, 0.132, 6.414], [3.167, 1.306, 6.235], [6.786, 10.088, 5.474], [8.024, 4.979, 6.625], [3.11, 5.347, 11.936], [7.403, 6.008, 11.654], [8.954, 5.426, 11.72], [7.524, 7.674, 7.489], [7.779, 2.079, 6.033], [0.487, 0.898, 7.861], [7.171, 8.86, 9.839], [0.259, 7.792, 13.698], [7.997, 10.326, 7.741], [5.934, 3.531, 7.015], [3.774, 6.914, 6.445], [8.349, 2.856, 9.903], [1.946, 2.389, 11.612], [7.562, 9.021, 12.699], [7.532, 3.424, 6.957], [4.722, 5.434, 12.255], [3.947, 5.738, 9.196], [5.308, 9.598, 6.085], [4.627, 8.132, 5.733], [0.841, 7.464, 6.836], [4.285, 0.281, 5.667], [6.869, 2.454, 10.461], [10.34, 10.232, 11.653], [0.439, 2.153, 12.281], [9.71, 1.22, 11.717], [4.343, 5.45, 5.981], [10.271, 6.912, 9.48], [5.833, 6.265, 11.359], [8.885, 4.059, 10.828], [1.559, 8.263, 11.372], [2.361, 6.36, 12.941], [2.882, 5.815, 10.387], [9.503, 0.301, 14.516], [1.712, 0.873, 5.602], [1.671, 7.827, 12.915], [6.052, 0.089, 11.331], [3.789, 2.99, 21.519], [6.866, 8.157, 18.038], [0.053, 3.037, 17.772], [8.99, 8.237, 23.474], [1.47, 8.129, 18.181], [10.287, 2.986, 23.102], [2.375, 8.238, 22.001], [5.039, 2.986, 23.104], [6.51, 9.986, 21.712], [3.641, 3.88, 15.987], [8.192, 9.88, 17.927], [9.039, 6.485, 21.516], [9.466, 9.962, 19.468], [8.989, 1.239, 23.474], [10.286, 6.485, 23.102], [10.288, 9.985, 23.103], [7.624, 1.236, 21.998], [1.376, 4.724, 18.218], [3.281, 9.572, 17.51], [6.942, 1.017, 17.898], [4.603, 0.094, 14.055], [9.039, 9.985, 21.517], [3.741, 8.239, 23.477], [6.737, 4.857, 17.787], [1.468, 5.04, 16.041], [3.74, 4.743, 23.478], [2.374, 4.739, 22.002], [3.994, 6.436, 19.463], [3.701, 2.594, 14.533], [0.931, 4.736, 23.524], [3.74, 1.239, 23.476], [8.99, 4.738, 23.475], [1.262, 6.488, 21.713], [8.901, 8.35, 15.537], [9.04, 2.986, 21.516], [6.183, 8.235, 23.522], [7.919, 1.197, 19.799], [6.512, 2.986, 21.713], [7.827, 2.937, 17.853], [5.038, 9.985, 23.103], [1.389, 1.405, 18.034], [4.496, 8.366, 15.318], [6.182, 1.236, 23.525], [0.888, 1.266, 16.01], [1.261, 2.986, 21.715], [1.261, 9.988, 21.714], [7.625, 4.736, 21.998], [5.281, 0.893, 18.868], [2.374, 1.238, 22.002], [9.33, 6.432, 19.458], [7.929, 8.191, 19.859], [7.624, 8.237, 21.999], [3.999, 10.03, 19.391], [2.561, 4.983, 19.855], [5.922, 6.706, 16.837], [3.789, 9.988, 21.518], [5.038, 6.486, 23.102], [6.51, 6.486, 21.712], [3.79, 6.489, 21.518], [7.922, 4.72, 19.79], [2.685, 8.236, 19.842], [0.932, 8.237, 23.526], [2.46, 9.015, 13.702], [5.459, 3.821, 16.647], [9.178, 3.014, 19.423], [7.532, 1.256, 15.877], [10.425, 4.664, 19.68], [0.932, 1.236, 23.526], [2.823, 6.454, 17.782], [6.182, 4.735, 23.524], [2.629, 3.096, 17.584], [3.768, 5.84, 15.455], [5.22, 8.214, 19.193], [2.41, 6.37, 16.132], [2.536, 0.894, 19.662], [8.932, 4.468, 15.833], [0.533, 9.906, 17.777], [6.002, 9.699, 16.869], [1.457, 7.756, 16.073], [4.516, 9.301, 16.564], [4.812, 6.916, 15.79], [9.383, 5.318, 13.264], [7.548, 9.782, 14.753], [3.887, 9.254, 14.217], [10.488, 8.217, 19.65], [8.217, 1.371, 12.451], [8.1, 6.484, 17.862], [9.393, 2.429, 15.741], [9.982, 6.219, 15.212], [0.581, 9.638, 15.245], [0.233, 6.451, 17.915], [5.42, 5.194, 19.139]]}, "structure_after_r2SCAN": {"cell_angstrom": [10.5, 10.5, 29.0], "elements": "O Si O Si O O O O O O Si O Si O O O O Si O Si O O O Si O O Si O O O O Si Si Si O O Si O Si O O O O O O O Si Si Si O Si O Si Si O Si O O O O Si O Si Si O O O O O O Si O O Hf O O Hf Hf Hf Hf O Hf O O Hf O Hf Hf Hf Hf O Hf O O O Hf O O Hf Hf O O O O O O O O O O O Hf Hf O O O O O Hf O Hf Hf O Hf Hf O O O Hf O O O O O O O Hf O O O O O O O O Be O O O O O Be Be O Ce Be O O O Ce Ce Ce O O", "tags": "01110011101001001010010001100110000011100011000111010000011110111111101121121222211212222111122112211222212212121121222121121112222112111112121111111111111111111111", "positions_angstrom": [[3.092, 1.121, 7.84], [0.707, 9.282, 10.549], [5.462, 5.848, 9.813], [6.675, 8.98, 11.344], [2.183, 6.984, 6.049], [3.866, 6.94, 8.089], [1.858, 2.133, 9.974], [10.08, 8.505, 9.679], [2.587, 3.724, 12.051], [9.058, 6.115, 8.758], [4.292, 1.199, 13.323], [5.565, 9.463, 7.682], [1.804, 0.98, 8.805], [10.182, 6.237, 10.958], [3.583, 2.873, 6.026], [0.832, 9.074, 6.687], [9.42, 1.574, 10.17], [8.568, 6.41, 7.248], [1.764, 10.096, 9.65], [7.041, 9.083, 8.243], [3.903, 4.361, 8.323], [10.459, 0.75, 19.329], [1.005, 6.893, 8.36], [4.42, 4.039, 6.809], [9.868, 6.897, 6.358], [5.554, 7.807, 11.593], [6.778, 1.441, 11.798], [9.535, 0.22, 5.679], [8.294, 2.97, 8.308], [3.139, 1.195, 12.137], [5.676, 1.974, 12.847], [8.001, 0.454, 6.212], [0.483, 0.132, 6.414], [3.167, 1.306, 6.235], [6.786, 10.088, 5.474], [8.024, 4.979, 6.625], [3.172, 5.217, 11.93], [7.431, 5.938, 11.623], [8.981, 5.36, 11.676], [7.524, 7.674, 7.489], [7.779, 2.079, 6.033], [0.487, 0.898, 7.861], [7.189, 8.781, 9.814], [0.236, 7.628, 13.585], [7.997, 10.326, 7.741], [5.934, 3.531, 7.015], [3.774, 6.914, 6.445], [8.387, 2.801, 9.892], [2.038, 2.267, 11.598], [7.656, 8.87, 12.617], [7.532, 3.424, 6.957], [4.777, 5.363, 12.24], [3.947, 5.738, 9.196], [5.308, 9.598, 6.085], [4.627, 8.132, 5.733], [0.841, 7.464, 6.836], [4.285, 0.281, 5.667], [6.929, 2.408, 10.512], [10.404, 10.171, 11.65], [0.528, 2.067, 12.276], [9.786, 1.161, 11.69], [4.343, 5.45, 5.981], [10.272, 6.9, 9.475], [5.863, 6.212, 11.338], [8.954, 4.013, 10.774], [1.599, 8.169, 11.298], [2.349, 6.202, 12.899], [2.897, 5.714, 10.399], [9.442, -0.086, 14.54], [1.712, 0.873, 5.602], [1.656, 7.658, 12.824], [6.171, 0.021, 11.316], [3.839, 2.435, 21.353], [6.905, 7.628, 17.858], [0.072, 2.533, 17.618], [9.04, 7.682, 23.307], [1.512, 7.611, 18.018], [10.336, 2.43, 22.936], [2.425, 7.683, 21.835], [5.088, 2.431, 22.937], [6.56, 9.431, 21.545], [3.683, 3.427, 15.881], [8.217, 9.378, 17.745], [9.089, 5.93, 21.35], [9.503, 9.438, 19.3], [9.039, 0.684, 23.307], [10.336, 5.93, 22.935], [10.338, 9.43, 22.936], [7.674, 0.681, 21.832], [1.406, 4.211, 18.073], [3.298, 9.028, 17.34], [6.941, 0.506, 17.796], [4.718, -0.28, 13.823], [9.088, 9.43, 21.35], [3.791, 7.684, 23.311], [6.824, 4.342, 17.558], [1.478, 4.549, 15.883], [3.79, 4.188, 23.312], [2.424, 4.184, 21.836], [4.028, 5.905, 19.303], [3.649, 2.084, 14.5], [0.981, 4.181, 23.358], [3.79, 0.684, 23.31], [9.04, 4.182, 23.308], [1.311, 5.933, 21.547], [8.924, 7.839, 15.48], [9.09, 2.431, 21.349], [6.233, 7.68, 23.356], [7.958, 0.661, 19.635], [6.562, 2.43, 21.547], [7.875, 2.407, 17.689], [5.088, 9.43, 22.937], [1.434, 0.909, 17.911], [4.554, 7.933, 15.09], [6.232, 0.681, 23.358], [0.957, 0.802, 15.878], [1.311, 2.431, 21.548], [1.311, 9.433, 21.547], [7.675, 4.181, 21.832], [5.291, 0.37, 18.758], [2.423, 0.682, 21.836], [9.361, 5.914, 19.299], [7.974, 7.649, 19.671], [7.674, 7.682, 21.832], [4.035, 9.472, 19.242], [2.617, 4.443, 19.678], [6.016, 6.25, 16.55], [3.839, 9.432, 21.352], [5.087, 5.93, 22.936], [6.56, 5.93, 21.545], [3.84, 5.934, 21.352], [7.961, 4.192, 19.598], [2.725, 7.689, 19.672], [0.982, 7.681, 23.36], [2.471, 8.8, 13.662], [5.523, 3.316, 16.443], [9.221, 2.501, 19.277], [7.434, 0.8, 15.755], [10.47, 4.148, 19.533], [0.982, 0.68, 23.36], [2.853, 5.93, 17.612], [6.232, 4.18, 23.358], [2.661, 2.6, 17.45], [3.798, 5.372, 15.28], [5.254, 7.679, 18.994], [2.435, 5.865, 15.962], [2.57, 0.332, 19.491], [8.883, 3.982, 15.682], [0.573, 9.404, 17.618], [6.007, 9.196, 16.736], [1.468, 7.235, 15.906], [4.536, 8.778, 16.406], [4.864, 6.452, 15.542], [9.404, 5.155, 13.213], [7.533, 9.345, 14.728], [3.962, 8.908, 14.047], [10.532, 7.7, 19.478], [8.322, 1.33, 12.473], [8.165, 5.967, 17.667], [9.343, 2.001, 15.633], [10.023, 5.875, 15.189], [0.628, 9.27, 15.173], [0.258, 5.938, 17.754], [5.487, 4.738, 18.87]]}, "run_times": ["melt and quench of 2 cells with the learned potential PET-MAD, 64 runs (164 atoms): 2,115 to 5,025 s each on 4 vCPUs (AMD EPYC, Intel Xeon).", "r²SCAN relaxation, 128 runs (164 atoms): 393 to 2,494 s each on 16 vCPUs (AMD EPYC, Intel Xeon).", "HSE06 single point, 4 runs (164 atoms): 397 to 763 s each on 16 vCPUs (AMD EPYC)."]}